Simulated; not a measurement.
{"formula": "Nb3V3Pt2", "space_group": "Pmm2", "property": "a calculation that gave no result", "of": {"calculation": "magnetocrystalline anisotropy", "settings": {"functional": "r2SCAN", "self-consistent": false}}, "method": {"name": "magnetocrystalline anisotropy, for the crystal as relaxed in r²SCAN", "program": "dft"}, "notes": ["The remaining notes are on the crystal's structure and ground state.", "r²SCAN can give a metal moments that are too large, or that the real one lacks, and can choose the wrong order."], "caution": "The crystal's structure or ground state is in some doubt; see the notes after the results.", "structure": {"cell": {"a": 5.004, "b": 5.053, "c": 4.996}, "sites": [["Nb", "1a", 0, 0, 0], ["Nb", "2h", 0.5, 0.2501, 0.2643], ["V", "1a", 0, 0, 0.5007], ["V", "2f", 0.2487, 0.5, 0.7513], ["Pt", "1b", 0, 0.5, 0.2569], ["Pt", "1c", 0.5, 0, 0.7576]], "relaxed_in": "r²SCAN", "starting_structure": "a calculated one from the Open Quantum Materials Database"}, "ground_state": {"method": "r²SCAN", "program": "dft", "energy_above_hull_meV_per_atom": 32, "magnetic_order": "ferrimagnetic", "kind_of_order_is_decided_in_this_method": false}, "notes_on_the_results": {"notes": ["The anisotropy is not settled, since the spins' response to spin–orbit coupling comes out unstable. An unstable response may be the method's fault, or the calculated collinear order may be no minimum.", "The remaining notes are on the crystal's structure and ground state.", "The magnetic order is undecided, since most of the net moment is that of V spins, alone or in chains or layers, on which the other spins' couplings largely cancel, and no order was obtained that differs only in that these alternate."]}, "run_times": {"this_calculation": ["r²SCAN single point with force-theorem magnetic anisotropy, stopped by an error, 3 runs (8 atoms, 288 k-points, spin-polarised): 2.8 to 4.9 min each on 16 vCPUs (Intel Xeon), summing to 11 min."]}}